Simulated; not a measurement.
{"formula": "La8IrAu2C", "space_group": "P-1", "property": "electric field gradients and quadrupole couplings", "method": {"name": "r²SCAN", "program": "dft", "known_error": "These runs use the DFT code's usual PAW data, as the ground state did."}, "notes": ["The gradients are for atoms at rest. Vzz is the tensor's principal value of largest size. A coupling is the size of eQVzz/h, for the isotope's tabulated quadrupole moment Q (Stone, IAEA, INDC(NDS)-0833, 2021). A site's number counts its element's sites in the structure's order.", "Spin–orbit coupling is left out, which can move the gradients at and beside Ir and Au. In our tests it moved some heavy elements' by next to nothing, and Bi's in Bi₂Se₃ by over half.", "The gradients are those of the magnetic state, whose order, uneven filling of the orbitals or slight distortion can give a site a gradient or an asymmetry that the structure's symmetry forbids. Where it makes a site's atoms differ, the largest is given. An NQR line leaves out the hyperfine field of that order, which would split it.", "The remaining notes are on the crystal's structure and ground state.", "r²SCAN can give a metal moments that are too large, or that the real one lacks, and can choose the wrong order."], "caution": "Some of these results are doubtful; see the notes after them.", "values": {"sites": {"La1": {"Vzz_1e21_V_per_m2": -18.8, "asymmetry": 0.36, "isotope": "139La", "quadrupole_coupling_size_MHz": 93.5, "highest_NQR_line_MHz": 19.8}, "La2": {"Vzz_1e21_V_per_m2": -12.0, "asymmetry": 0.93, "isotope": "139La", "quadrupole_coupling_size_MHz": 59.9, "highest_NQR_line_MHz": 11.6}, "La3": {"Vzz_1e21_V_per_m2": -16.4, "asymmetry": 0.85, "isotope": "139La", "quadrupole_coupling_size_MHz": 81.6, "highest_NQR_line_MHz": 16.1}, "La4": {"Vzz_1e21_V_per_m2": 10.5, "asymmetry": 0.46, "isotope": "139La", "quadrupole_coupling_size_MHz": 52.1, "highest_NQR_line_MHz": 10.9}, "Ir": {"Vzz_1e21_V_per_m2": -45.9, "asymmetry": 0.41, "isotope": "191Ir", "quadrupole_coupling_size_MHz": 906, "highest_NQR_line_MHz": 465}, "Au": {"Vzz_1e21_V_per_m2": -13.4, "asymmetry": 0.69, "Vzz_axis": "at 78° to its shortest bond (to La)", "isotope": "197Au", "quadrupole_coupling_size_MHz": 178, "highest_NQR_line_MHz": 95.8}, "C": {"Vzz_1e21_V_per_m2": 0.89, "asymmetry": 0.43}}}, "structure": {"cell": {"a": 6.749, "b": 7.223, "c": 7.804, "alpha": 95.9, "beta": 103.17, "gamma": 92.54}, "sites": [["La", "2i", 0.1647, 0.6977, 0.4222], ["La", "2i", 0.2239, 0.6292, 0.9649], ["La", "2i", 0.2388, 0.1849, 0.3143], ["La", "2i", 0.2709, 0.0887, 0.7856], ["Ir", "1a", 0, 0, 0], ["Au", "2i", 0.4394, 0.4624, 0.6867], ["C", "1b", 0, 0, 0.5]], "relaxed_in": "r²SCAN", "starting_structure": "a calculated one from the Alexandria database"}, "ground_state": {"method": "r²SCAN", "program": "dft", "energy_above_hull_meV_per_atom": 75, "magnetic_order": "ferromagnetic"}, "notes_on_the_results": {"notes": ["The gradient at Au is less sure than the known error says. Those of linear gold(I) were 11 to 38% too small, and those of square-planar gold(III) up to 1.9 mm/s off, most of all where the measured one is near zero.", "The gradient at Ir is less sure than the known error says.", "At La1, La2, La3, La4, Ir and C, a coarser mesh of k-points may change the gradient by up to a quarter, or by 0.04 × 10²¹ V/m² where it is small.", "Where the asymmetry is near 1, Vzz's sign and axis say little."]}, "run_times": {"this_property": ["r²SCAN single point with electric field gradients (12 atoms, 560 k-points, spin-polarised): 12 min on 16 vCPUs (Intel Xeon).", "r²SCAN single point with electric field gradients on a coarser k-mesh as a check (12 atoms, 280 k-points, spin-polarised): 4.7 min on 16 vCPUs (Intel Xeon).", "Together these used 4.4 vCPU-hours."]}}